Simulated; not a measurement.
{"formula": "TiPtGe", "space_group": "F-43m", "property": "self-trapping of a carrier as a small polaron", "of": {"carrier": "electron"}, "method": {"name": "r²SCAN supercell at one k-point, searched from several distortions in PBEsol, with the carrier's self-interaction avoided by taking its energy from an orbital of the distorted, neutral cell and its forces from a run with a twentieth of it", "program": "VASP 6.6.1, with our DFT code for the permittivities", "known_error": "In 34 cases in oxides and halides, of which only three were free holes, it agreed with measurement on whether a carrier traps itself."}, "notes": ["A starting distortion around a single atom was calculated for Ti, and for no other element.", "The values leave out spin–orbit coupling.", "The remaining notes are on the crystal's structure and ground state.", "In an intermetallic compound, boride, carbide or silicide of a transition metal, the gap in r²SCAN can be too wide as well as too narrow.", "With spin–orbit coupling a gap in r²SCAN is usually too narrow, so it needn't be nearer the real one than the gap without."], "structure": {"cell": {"a": 5.948}, "sites": [["Ti", "4a", 0, 0, 0], ["Pt", "4c", 0.25, 0.25, 0.25], ["Ge", "4b", 0.5, 0.5, 0.5]], "relaxed_in": "r²SCAN", "starting_structure": "a calculated one from the Materials Project"}, "values": {"trapping_energy_eV": 0.0}, "ground_state": {"method": "r²SCAN", "program": "our DFT code", "energy_above_hull_meV_per_atom": 0, "magnetic_order": "none"}, "notes_on_the_results": {"notes": ["The supercell has 48 atoms, and its images lie 10.3 Å apart. In that cell, at one mean-value k-point, away from Γ, VASP relaxed one starting distortion with PBEsol, in which it never bound the electron, and then that one with r²SCAN. In r²SCAN, at that k-point, the undistorted cell's lowest empty orbital is 95% on Ti, counting only what lies within spheres about the atoms, which would miss much of it if it is s-like.", "No self-trapped electron was found. From the likeliest starting structure it spread too far to count as localised in both functionals, even when the forces that it exerts on the atoms were artificially increased. So the trapping energy is given as 0. A large polaron, wider than the cell, isn't ruled out."]}, "run_times": {"this_property": ["Our DFT code, r²SCAN single point (3 atoms, 6×6×6 k-mesh): 4 s on 4 vCPUs (AMD EPYC).", "Our DFT code, r²SCAN DFPT Γ-point phonons, permittivity and Born charges with their ground state (3 atoms, 7×7×7 k-mesh, further k-points of its own for the field's response): 13 s on 4 vCPUs (AMD EPYC)."]}}